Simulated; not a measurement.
{"formula": "Ba2Zr7O16", "space_group": "R-3", "property": "refractive index and optical absorption", "method": {"name": "r²SCAN by independent particles, moved to HSE06's gap, without excitons, local fields, phonons or spin–orbit coupling", "program": "dft", "known_error": "In our tests on 54 crystals with direct gaps over 1.2 eV, it missed the refractive index measured below the gap by 3% on average, while Abbe numbers were about a quarter too high, and absorption near the edge was often only half the measured."}, "notes": ["Coordinates of k are in the reciprocal axes of the conventional cell.", "The remaining notes are on the crystal's structure and ground state.", "The gap in r²SCAN is typically 20 to 30% too narrow, by our tests."], "structure": {"cell": {"a": 6.479, "c": 27.197}, "sites": [["Ba", "6c", 0, 0, 0.3337], ["Zr", "3a", 0, 0, 0], ["Zr", "18f", 0.0021, 0.3689, 0.8837], ["O", "6c", 0, 0, 0.2342], ["O", "6c", 0, 0, 0.4315], ["O", "18f", 0.0054, 0.2693, 0.9551], ["O", "18f", 0.0132, 0.2889, 0.1374]], "relaxed_in": "r²SCAN", "starting_structure": "a calculated one from the Materials Project"}, "values": {"refractive_index_at_long_wavelengths": 2.06, "electronic_permittivity": 4.26, "refractive_index_at_589_nm": 2.1, "refractive_index_at_589_nm_by_polarisation": {"across c": 2.08, "along c": 2.14}, "birefringence_at_long_wavelengths": 0.057, "birefringence_at_589_nm": 0.062, "abbe_number": 39, "onset_of_direct_absorption_at_1_per_μm_eV": 5.67, "onset_above_band_gap_eV": 0.24, "onset_of_direct_absorption_at_10_per_μm_eV": 5.94, "direct_absorption_at_589_nm_per_μm": 0, "efficiency_of_an_ideal_solar_cell_0.5_μm_thick_by_direct_absorption_percent": 0.0}, "ground_state": {"method": "r²SCAN", "program": "dft", "energy_above_hull_meV_per_atom": 34, "magnetic_order": "none"}, "notes_on_the_results": {"notes": ["Every transition is moved up by 1.09 eV, which makes the least direct gap 5.66 eV, as in HSE06. The band gap in HSE06 is 5.43 eV, and without phonons nothing is absorbed between the two.", "The transition across r²SCAN's least direct gap, at a point near k = (0.51, −0.32, 1.28), is weak: its Kane energy 2|p|²/m is 0.07 eV, as a mean over polarisations (0.10 across c and 0.01 along c). The first transition at that point whose mean Kane energy is 1 eV or more lies 1.11 eV higher.", "The polarisations' onsets lie close together: their spread, from where one reaches 1 per μm to where all do, is 0.05 eV.", "Up to 13 eV, the mean ε₂, smoothed, has a peak of 6.9 at 10.0 eV.", "The onsets share the error of HSE06's gap. In our tests on crystals other than halides to which it gave 4 to 6 eV, HSE06 missed 14 measured band gaps by 0.4 eV on average, nearly always too narrow, and 28 edges of absorption by as much, either way."]}, "run_times": {"this_property": ["HSE06 single point with band energies (25 atoms, 25 k-points, bands at 4 k-points): 32 s on 16 vCPUs (Intel Xeon).", "r²SCAN single point with independent-particle optics, 2 runs (25 atoms, 49 k-points): 19 s (1 k-point for the optics, 91 empty bands) and 17 min (118 empty bands) on 4 vCPUs (AMD EPYC).", "Together these used 77 vCPU-minutes."]}}